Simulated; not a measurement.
{"formula": "Na2Nb3F9", "space_group": "C2/m", "property": "band gap", "method": {"name": "HSE06, without phonons or spin–orbit coupling, but for the values that name the coupling", "program": "dft", "known_error": "We have no test on such crystals, and in our tests on other compounds of early transition metals HSE06 was usually wider than the measured gap, mostly an edge of absorption, by 0.4 to 1.0 eV."}, "values": {"band_gap_eV": 2.23, "gap_type": "direct", "valence_top_at": "Γ", "conduction_bottom_at": "Γ", "least_direct_gap_eV": 2.23, "band_gap_with_spin_orbit_eV": 2.21}, "structure": {"cell": {"a": 8.434, "b": 13.639, "c": 8.345, "beta": 120.1}, "sites": [["Na", "8j", 0.1572, 0.1464, 0.3385], ["Nb", "4i", 0.3152, 0, 0.0777], ["Nb", "8j", 0.1355, 0.3996, 0.1819], ["F", "4g", 0, 0.2828, 0], ["F", "4i", 0.156, 0, 0.2052], ["F", "4i", 0.2127, 0, 0.6004], ["F", "8j", 0.0513, 0.3898, 0.7227], ["F", "8j", 0.1559, 0.1103, 0.8862], ["F", "8j", 0.2129, 0.204, 0.6208]], "relaxed_in": "r²SCAN", "starting_structure": "a calculated one from the Alexandria database"}, "ground_state": {"method": "r²SCAN", "program": "dft", "energy_above_hull_meV_per_atom": 14, "band_gap_eV": 1.65, "magnetic_order": "none"}, "notes_on_the_results": {"notes": ["The gap with spin–orbit coupling is HSE06's, less the 0.02 eV that the coupling takes from the gap in r²SCAN on this structure."]}, "run_times": {"this_property": ["HSE06 single point with band energies (28 atoms, 3×3×3 k-mesh, bands at 5 k-points): 47 s on 16 vCPUs (Intel Xeon).", "r²SCAN+SOC single point with band energies (28 atoms, 3×3×3 k-mesh, with a search for the band edges over many further k-points): 30 s on 16 vCPUs (Intel Xeon).", "Together these used 21 vCPU-minutes.", "Of these, the runs added for a study of the band edges with spin–orbit coupling (methods run: r²SCAN+SOC) used 8.0 vCPU-minutes.", "A calculation may also rest on runs that weren't added for it."]}}